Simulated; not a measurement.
{"formula": "Mo2Cr", "space_group": "Cmcm", "property": "magnetocrystalline anisotropy and orbital moments", "method": {"name": "r²SCAN with spin–orbit coupling, in the projected form, by second variation, summed by tetrahedra", "program": "dft", "known_error": "On 20 ferromagnetic metals in our tests, given their measured structures and orders, it had the measured easy direction for 16 and the anisotropy constant within a factor of two for 10, but another order can reverse its sign. r²SCAN has no unique form for spins that can tilt. On 60 random magnets with small cells, in the DFT code but with smearing, older PAW data and coarser k-meshes, the spin–orbit part in its multicollinear form, which we trust less, differed from the projected form's by a median of 21%, and had the other sign for 6. In the projected form, second variation came within 10% of self-consistent runs for 56 of the 58 of those that had both."}, "notes": ["The anisotropy is for 0 K, and includes the dipolar energy. We haven't tested the orbital moments against measurements.", "The remaining notes are on the crystal's structure and ground state.", "r²SCAN puts the magnetic metals Cr, Fe and Co too low in energy beside many of their compounds, so one that has been made can seem unstable, most of all where that element is among its competing phases.", "r²SCAN can give a metal moments that are too large, or that the real one lacks, and can choose the wrong order."], "values": {"anisotropy_constant_MJ_per_m3": 0.0086, "anisotropy_energy_meV_per_magnetic_atom": 0.0012, "easy_axis": "b", "hard_axis": "c", "direction_is_clear_of_the_k_point_error": false, "orbital_moments_μB": {"spins along b": {"Mo1": -0.006, "Mo2": -0.004, "Cr": -0.004}, "spins along a": {"Mo1": -0.005, "Mo2": -0.003, "Cr": -0.005}}}, "structure": {"cell": {"a": 3.079, "b": 12.996, "c": 4.344}, "sites": [["Mo", "4c", 0, 0.081, 0.25], ["Mo", "4c", 0, 0.7492, 0.25], ["Cr", "4c", 0, 0.4191, 0.25]], "relaxed_in": "r²SCAN", "starting_structure": "a calculated one from the Alexandria database"}, "ground_state": {"method": "r²SCAN", "program": "dft", "energy_above_hull_meV_per_atom": 143, "magnetic_order": "antiferromagnetic"}, "notes_on_the_results": {"notes": ["In the calculated order, spins are opposed in all of the Cr–Mo1 pairs at 2.61 Å and in all at 2.66 Å. An element's sites are numbered as they come in the structure. The real crystal's pattern can be another.", "Spin–orbit coupling is added to the collinear state by second variation. In r²SCAN the spin moments within atomic spheres are Mo1 ±0.64, Mo2 ±0.40, Cr ±1.25 μB. The magnetic atoms are taken to be those of Mo1 and Cr.", "The easiest direction comes out as b. Spins along a cost 0.0012 meV per magnetic atom more, and along c, the hardest, 0.0074. The barrier between the first two is K = 0.009 MJ/m³, to within about 0.043 from the k-points and how they are summed. K is too near its error, so which direction is easier isn't settled.", "In meV per magnetic atom, the energy along a less that along b is made of +0.0048 from spin–orbit coupling in second variation with smearing, −0.0028 from removing the smearing and −0.0009 from the dipolar fields between the atoms (without a sample's shape). Half the change in each element's spin–orbit energy is Mo −0.0002, Cr +0.0052. That splits what two elements cause together equally between them, and would add up to the first part if second order were exact. The shares leave out what removing the smearing adds, so they are at best a rough guide to which element causes the anisotropy.", "Orbital moments are means over a site's atoms, projected on orthogonalised (Löwdin) atomic orbitals, in second variation, and positive where parallel to the atom's spin.", "The dipolar part is summed over the spin density of the run without spin–orbit coupling. It leaves out each atom's field on itself, taking an atom to be all the points that lie nearest to it. With touching spheres as the atoms, it would be −0.0008 meV per magnetic atom, in place of −0.0009.", "In its projected form, r²SCAN sees the spin density only along the direction that is being tested, so a tilt of the spins away from that direction has no exchange field.", "The finest k-mesh has 2,352 points. The directions' energies are summed on it by tetrahedra, which have no smearing but converge more slowly with the k-mesh. The density, the spin and orbital moments and the elements' shares have a Gaussian smearing of 0.1 eV. The PAW data and the cutoff, of 528 eV, are the defaults of the DFT code."]}, "run_times": {"this_property": ["r²SCAN single point (12 atoms, 294 k-points, spin-polarised): 13 s on 8 vCPUs (Intel Xeon).", "NumPy and SciPy, dipolar sum over the spin density: 2 s on 8 vCPUs (Intel Xeon).", "r²SCAN single point with force-theorem magnetic anisotropy, continued from the converged state (12 atoms, 294 k-points, 2,352-point k-mesh for the non-self-consistent bands, spin-polarised): 3.4 min on 8 vCPUs (Intel Xeon).", "Together these used 29 vCPU-minutes."]}}